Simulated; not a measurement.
{"formula": "Ti8MnGe2", "space_group": "Immm", "property": "electric field gradients and quadrupole couplings", "method": {"name": "r²SCAN", "program": "dft", "known_error": "In our tests on 74 crystals, none a known magnet or with a U, 83 quadrupole couplings lay typically 10% from the measured ones, but small ones can be far off, and in four salts with nearly degenerate d orbitals Fe's Mössbauer splittings were mostly 1.6 to 3 times too large."}, "notes": ["The gradients are for atoms at rest. Vzz is the tensor's principal value of largest size. A coupling is the size of eQVzz/h, for the isotope's tabulated quadrupole moment Q (Stone, IAEA, INDC(NDS)-0833, 2021). A site's number counts its element's sites in the structure's order.", "The gradients are those of the magnetic state, whose order, uneven filling of the orbitals or slight distortion can give a site a gradient or an asymmetry that the structure's symmetry forbids. Where it makes a site's atoms differ, the largest is given. An NQR line leaves out the hyperfine field of that order, which would split it.", "The remaining notes are on the crystal's structure and ground state.", "r²SCAN can give a metal moments that are too large, or that the real one lacks, and can choose the wrong order."], "caution": "Some of these results are doubtful; see the notes after them.", "values": {"sites": {"Ti1": {"Vzz_1e21_V_per_m2": 1.64, "asymmetry": 0.33, "isotope": "49Ti", "quadrupole_coupling_size_MHz": 9.82, "highest_NQR_line_MHz": 2.08}, "Ti2": {"Vzz_1e21_V_per_m2": 3.0, "asymmetry": 0.63, "isotope": "49Ti", "quadrupole_coupling_size_MHz": 17.9, "highest_NQR_line_MHz": 3.68}, "Ti3": {"Vzz_1e21_V_per_m2": 4.41, "asymmetry": 0.69, "isotope": "49Ti", "quadrupole_coupling_size_MHz": 26.3, "highest_NQR_line_MHz": 5.36}, "Mn": {"Vzz_1e21_V_per_m2": 5.59, "asymmetry": 0.34, "Vzz_axis": "along c", "isotope": "55Mn", "quadrupole_coupling_size_MHz": 44.6, "highest_NQR_line_MHz": 13.1}, "Ge": {"Vzz_1e21_V_per_m2": -3.09, "asymmetry": 0.94, "isotope": "73Ge", "quadrupole_coupling_size_MHz": 14.6, "highest_NQR_line_MHz": 2.26}}}, "structure": {"cell": {"a": 4.528, "b": 5.984, "c": 12.926}, "sites": [["Ti", "4g", 0, 0.2595, 0], ["Ti", "4i", 0, 0, 0.1768], ["Ti", "8l", 0, 0.2361, 0.3669], ["Mn", "2b", 0, 0.5, 0.5], ["Ge", "4j", 0.5, 0, 0.3137]], "relaxed_in": "r²SCAN", "starting_structure": "a calculated one from the Alexandria database"}, "ground_state": {"method": "r²SCAN", "program": "dft", "energy_above_hull_meV_per_atom": 80, "magnetic_order": "antiferromagnetic"}, "notes_on_the_results": {"notes": ["By Löwdin's projections, Mn's d orbitals hold 6.02 electrons, and dxy + dx²−y² − (dxz + dyz)/2 − dz² is 0.00, with z along the axis of Vzz. These counts move charge from anions to cations, so they compare only between sites with like neighbours, and to about 0.03 electron. A positive imbalance makes Vzz more positive, but uneven p orbitals, which aren't counted, often outweigh it.", "At Ti1, Ti2, Ti3 and Ge, a coarser mesh of k-points may change the gradient by up to a quarter, or by 0.04 × 10²¹ V/m² where it is small.", "Where the asymmetry is near 1, Vzz's sign and axis say little."]}, "run_times": {"this_property": ["r²SCAN single point with electric field gradients, 2 runs (22 atoms, spin-polarised): 3.1 min (252 k-points) and 4.2 min (576 k-points) on 16 vCPUs (AMD EPYC).", "r²SCAN single point (22 atoms, 270 k-points, spin-polarised): 3.1 min on 16 vCPUs (AMD EPYC).", "Together these used 2.8 vCPU-hours."]}}